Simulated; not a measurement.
{"formula": "Lu2W3O12", "space_group": "C2/c", "property": "relaxed structure and formation energy", "method": {"name": "r²SCAN", "program": "our DFT code", "known_error": "On oxides and halides in our tests, it missed measured formation enthalpies by 0.07 eV per atom and volumes by 1% on average. Its competing phases and elements may have used any of our builds. Put on one zero, their energies agreed within 0.13 meV per atom in nine of ten, but about one magnetic run in fifty ended in another state."}, "notes": ["A learned potential took the relaxation's first steps, and DFT finished it. No distortion of lower symmetry was looked for, except any that an order of spins or orbitals brings, so the crystal may be unstable against one.", "The values with spin–orbit coupling rest on a further run, with no atom moved. All the others leave it out. In our tests on six compounds, our DFT code and VASP differed by 0.01 eV per atom on average in the coupling's effect on the formation energy.", "The hull is built from a list of measured and predicted phases of these elements, in the same method. Most of those were relaxed by a learned potential and then loosely by DFT, which in a few left the potential's cell as it was.", "In our tests the cohesive energies of 22 transition metals missed by 0.4 eV per atom on average, and a compound carries its elements' errors in proportion.", "A label such as W1 counts that element's sites, in the structure's order.", "The formation energy is relative to hcp Lu (ferromagnetic in r²SCAN, unlike the real metal; the moments lower that metal by about 25 meV per Lu atom), bcc W and O₂ molecules.", "The relaxed crystal is itself among the listed phases, one from the Materials Project.", "In a wide-gap oxide of Ti, V, Nb, Ta, Mo or W, the gap in r²SCAN is typically 0 to 15% below the measured edge of absorption, by our tests."], "values": {"formation_energy_eV_per_atom": -2.831, "energy_above_hull_meV_per_atom": 0, "cohesive_energy_eV_per_atom": 6.75, "band_gap_eV": 4.16, "gap_is_direct": false, "least_direct_gap_eV": 4.21, "density_g_per_cm3": 8.23, "volume_Å3_per_atom": 12.98, "magnetic_order": "none", "formation_energy_with_spin_orbit_eV_per_atom": -2.819, "band_gap_with_spin_orbit_eV": 4.12, "least_direct_gap_with_spin_orbit_eV": 4.17, "dimensions_of_bonding": 3, "is_polar": false, "nearest_neighbours_Å": {"W–O": 1.75, "Lu–O": 2.25}, "neighbours": {"Lu": "8 O at 2.25 to 2.41 Å [distorted LuO₈ triangular dodecahedron]", "W1": "4 O (2 at 1.76 and 2 at 1.81 Å) [WO₄ tetrahedron, angles 103 to 123°]", "W2": "5 O (4 at 1.75 to 1.87 and 1 at 2.17 Å) [2 more O at 2.92 to 2.94 Å]", "O1, O5 and O6": "1 W at 1.75 to 1.79 Å and 1 Lu at 2.25 to 2.35 Å", "O2": "2 W at 1.87 and 2.17 Å and 1 Lu at 2.29 Å", "O3 and O4": "1 W at 1.81 to 1.84 Å and 2 Lu at 2.27 to 2.41 Å"}, "shortest_distances_of_other_pairs_Å": {"W–W": 3.26, "Lu–W": 3.59, "Lu–Lu": 3.83}, "lowest_mixture_of_other_formulas": [{"formula": "Lu2WO6", "space_group": "P2/c", "share_of_atoms": 0.529, "formation_energy_eV_per_atom": -3.282, "structure_is_from": "the Materials Project"}, {"formula": "WO3", "space_group": "Pbcn", "share_of_atoms": 0.471, "formation_energy_eV_per_atom": -2.313, "structure_is_from": "the Materials Project"}], "energy_above_that_mixture_meV_per_atom": -5}, "structure": {"cell": {"a": 7.497, "b": 11.179, "c": 11.154, "beta": 109.21}, "sites": [["Lu", "8f", 0.1661, 0.1234, 0.0919], ["W", "4e", 0, 0.8699, 0.25], ["W", "8f", 0.1478, 0.3902, 0.5548], ["O", "8f", 0.0517, 0.2806, 0.4399], ["O", "8f", 0.0636, 0.4618, 0.9217], ["O", "8f", 0.1307, 0.0483, 0.4575], ["O", "8f", 0.1304, 0.2073, 0.8954], ["O", "8f", 0.1726, 0.0379, 0.7216], ["O", "8f", 0.2243, 0.3147, 0.7048]], "relaxed_in": "r²SCAN", "before_relaxation": {"source": "a calculated one from the Materials Project", "space_group": "C2/c", "cell": {"a": 7.64, "b": 11.36, "c": 11.265, "beta": 109.51}, "sites": [["Lu", "8f", 0.1651, 0.1221, 0.0921], ["W", "4e", 0, 0.8682, 0.25], ["W", "8f", 0.1476, 0.392, 0.5503], ["O", "8f", 0.0479, 0.2794, 0.4375], ["O", "8f", 0.0677, 0.4614, 0.924], ["O", "8f", 0.1281, 0.0497, 0.4617], ["O", "8f", 0.1327, 0.21, 0.8963], ["O", "8f", 0.1711, 0.039, 0.7193], ["O", "8f", 0.2277, 0.3207, 0.7051]]}}, "notes_on_the_results": {"notes": ["Through its 8 O, Lu shares edges with 2 Lu and 1 W, and corners with 7 W. Through its 4 O, W1 shares corners with 6 Lu. Through its 5 O, W2 shares edges with 1 Lu and 1 W, and corners with 4 Lu.", "Another structure of this formula, one from the Materials Project in space group Pbcn, is level with the crystal, and its volume is about 55% larger.", "No moments survive from a start with parallel spins.", "The band gap is indirect, from a point near k = (0.26, 1, 0.12) to Γ. The least direct gap lies at Γ. Here k is in the reciprocal axes of the conventional cell."]}, "run_times": {"relaxation_and_ground_state": ["The learned potential PET-MAD, first guess at the structure, which DFT may not use (34 atoms): 13 s on 4 vCPUs (AMD EPYC).", "Our DFT code, r²SCAN single point, 2 runs (34 atoms): 14 s (24 k-points, spin-polarised) and 18 s (96 k-points) on 16 vCPUs (AMD EPYC).", "Our DFT code, r²SCAN single point (34 atoms, 18 k-points): 23 s on 4 vCPUs (AMD EPYC).", "Our DFT code, r²SCAN relaxation (34 atoms, 24 k-points, 5 steps): 14 s on 16 vCPUs (AMD EPYC).", "Our DFT code, r²SCAN single point with band energies, 3 runs (34 atoms, 24 k-points): from 11 s (bands at 10 k-points) to 36 s (bands at 77 k-points) on 16 vCPUs, summing to 61 s.", "Our DFT code, r²SCAN+SOC single point with band energies (34 atoms, 18 k-points, bands at 11 k-points): 28 s on 16 vCPUs (AMD EPYC).", "Together these used 38 vCPU-minutes."]}}